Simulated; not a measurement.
{"formula": "K5VI8", "space_group": "Cmmm", "property": "electric field gradients and quadrupole couplings", "method": {"name": "r²SCAN+U+rVV10 (U = 1 eV on V)", "program": "dft", "known_error": "In our tests on 74 crystals, none a known magnet or with a U, 83 quadrupole couplings lay typically 10% from the measured ones, but small ones can be far off, and in four salts with nearly degenerate d orbitals Fe's Mössbauer splittings were mostly 1.6 to 3 times too large."}, "notes": ["The gradients are for atoms at rest. Vzz is the tensor's principal value of largest size. A coupling is the size of eQVzz/h, for the isotope's tabulated quadrupole moment Q (Stone, IAEA, INDC(NDS)-0833, 2021). A site's number counts its element's sites in the structure's order.", "Spin–orbit coupling is left out, which can move the gradients at and beside I. In our tests it moved some heavy elements' by next to nothing, and Bi's in Bi₂Se₃ by over half.", "The gradients are those of the magnetic state, whose order, uneven filling of the orbitals or slight distortion can give a site a gradient or an asymmetry that the structure's symmetry forbids. Where it makes a site's atoms differ, the largest is given. An NQR line leaves out the hyperfine field of that order, which would split it.", "The remaining notes are on the crystal's structure and ground state.", "In our tests on five chlorides and bromides, the gap in r²SCAN with a U was up to 1.5 eV too narrow.", "With spin–orbit coupling a gap in r²SCAN+U+rVV10 is usually too narrow, so it needn't be nearer the real one than the gap without.", "r²SCAN+U+rVV10 can choose the wrong magnetic order, or give one to a crystal that really has none."], "caution": "The crystal's structure or ground state is in some doubt; see the notes after the results.", "structure": {"cell": {"a": 9.689, "b": 13.681, "c": 9.761}, "sites": [["K", "2a", 0, 0, 0], ["K", "8m", 0.25, 0.25, 0.2493], ["V", "2d", 0, 0, 0.5], ["I", "4i", 0, 0.2547, 0], ["I", "4j", 0, 0.2096, 0.5], ["I", "8o", 0.2064, 0, 0.2999]], "relaxed_in": "r²SCAN+U+rVV10 (U = 1 eV on V)", "starting_structure": "a calculated one, made by putting other elements into a structure from the Materials Project or the Crystallography Open Database and relaxing it with the learned potential PET-OMat"}, "values": {"sites": {"K1": {"Vzz_1e21_V_per_m2": 1.3, "asymmetry": 0.34, "isotope": "39K", "quadrupole_coupling_size_MHz": 1.89, "highest_NQR_line_MHz": 0.963}, "K2": {"Vzz_1e21_V_per_m2": 0.62, "asymmetry": 0.4, "isotope": "39K", "quadrupole_coupling_size_MHz": 0.907, "highest_NQR_line_MHz": 0.465}, "V": {"Vzz_1e21_V_per_m2": -8.2, "asymmetry": 0.03, "isotope": "51V", "quadrupole_coupling_size_MHz": 10.3, "highest_NQR_line_MHz": 2.21}, "I1": {"Vzz_1e21_V_per_m2": -1.31, "asymmetry": 0.22, "Vzz_axis": "along b (towards a neighbouring K)", "isotope": "127I", "quadrupole_coupling_size_MHz": 21.8, "highest_NQR_line_MHz": 6.46}, "I2": {"Vzz_1e21_V_per_m2": 25.7, "asymmetry": 0.01, "Vzz_axis": "along b (towards a neighbouring V)", "isotope": "127I", "quadrupole_coupling_size_MHz": 428, "highest_NQR_line_MHz": 128}, "I3": {"Vzz_1e21_V_per_m2": 32.9, "asymmetry": 0.07, "Vzz_axis": "towards a neighbouring V", "isotope": "127I", "quadrupole_coupling_size_MHz": 548, "highest_NQR_line_MHz": 164}}}, "ground_state": {"method": "r²SCAN+U+rVV10", "program": "dft", "energy_above_hull_meV_per_atom": 50, "magnetic_order": "ferromagnetic", "kind_of_order_is_decided_in_this_method": false}, "notes_on_the_results": {"notes": ["By Löwdin's projections, I1's p orbital along the axis of Vzz holds 1.94 electrons, and the two across it 1.91 each on average; I2's p orbital along the axis of Vzz holds 1.75 electrons, and the two across it 1.93 each on average; I3's p orbital along the axis of Vzz holds 1.69 electrons, and the two across it 1.92 each on average. These counts move charge from anions to cations, so they compare only between sites with like neighbours, and to about 0.03 electron. In our tests such counts followed large changes of a gradient, but not always those of about 10%.", "The remaining notes are on the crystal's structure and ground state.", "The magnetic order is undecided, since the lowest states are too close to rank with confidence. The spins lie 8.4 Å or more apart and hardly couple, so they would be paramagnetic at all but the lowest temperatures.", "The electrons with a U may settle in several states, and this is the lowest that a search found in this cell."]}, "run_times": {"this_property": ["r²SCAN+U+rVV10 single point with electric field gradients (14 atoms, 64 k-points, spin-polarised): 21 s on 16 vCPUs (AMD EPYC).", "r²SCAN+U+rVV10 single point (14 atoms, 64 k-points, spin-polarised): 25 s on 16 vCPUs (AMD EPYC).", "Together these used 12 vCPU-minutes."]}}